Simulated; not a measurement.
{"formula": "Zr3Rh2PtAl3", "space_group": "P-62m", "property": "orbital make-up of the electronic states", "method": {"name": "r²SCAN, with Löwdin's projections of the states", "program": "our DFT code", "known_error": "In our tests on 61 crystals, our DFT code and VASP agreed within 0.05 eV on a centre and 1 point on a share nine times in ten, but another choice of orbitals often changes a share by 10 to 60% of itself, and typically moves a centre by 0.1 eV, or by 0.3 for an early metal's d and 0.7 for a metal's p."}, "notes": ["Our DFT code projects the states on free atoms' orbitals, made orthogonal by Löwdin's method, and our own script averages over energy, so counts and shares are approximate.", "A shell's centre is the mean energy of the middle 80% of its filled states, over all its element's atoms, and its marks are the means around their 10% and 90% points. Its count includes its share of the bonds, so a formally empty shell has one too.", "Energies are from the Fermi level, and states are counted down to −12 eV, or −17 for Zr 4d and Al 3p. A shell may have gaps between its marks, so its centre is a mean and needn't be a level. Weight in a distant band can pull a mark far out, and the centre too.", "Densities of states are of both spins, and are converged to about 5%, except beside narrow peaks and in dips. Those at the Fermi level are averaged over about 0.1 eV, so beside a steep edge they take in its tail.", "The rest of the states lies in shells that aren't named, such as most elements' outer s, or in no orbital, as between the atoms. Most metals' empty p shells aren't projected on, so their neighbours' counts and shares take in part of that weight.", "These states are calculated without spin–orbit coupling, which would split Pt 5d."], "structure": {"cell": {"a": 7.128, "c": 3.553}, "sites": [["Zr", "3f", 0.4077, 0, 0], ["Rh", "2d", "1/3", "2/3", 0.5], ["Pt", "1a", 0, 0, 0], ["Al", "3g", 0.7418, 0, 0.5]], "relaxed_in": "r²SCAN", "starting_structure": "a calculated one from the Open Quantum Materials Database"}, "values": {"filled_shells": {"Zr 4d": {"electrons_per_atom": 2.9, "centre_eV": -2.49, "lower_mark_eV": -5.2, "upper_mark_eV": -0.4}, "Rh 4d": {"electrons_per_atom": 8.3, "centre_eV": -3.07, "lower_mark_eV": -4.2, "upper_mark_eV": -1.5}, "Pt 5d": {"electrons_per_atom": 9.0, "centre_eV": -4.41, "lower_mark_eV": -6.0, "upper_mark_eV": -2.6}, "Al 3p": {"electrons_per_atom": 2.3, "centre_eV": -3.05, "lower_mark_eV": -6.3, "upper_mark_eV": -0.4}}, "states_at_the_fermi_level_per_eV_per_atom": 0.47, "mean_states_per_eV_per_atom_in_ranges_from_the_fermi_level": {"−1.5 to 0 eV": 0.59, "−0.3 to 0 eV": 0.52, "0 to 0.3 eV": 0.49, "0 to 1.5 eV": 0.63}, "shares_at_the_fermi_level_percent": {"Zr 4d": 41, "Al 3p": 27, "Rh 4d": 17, "Pt 5d": 4, "the rest": 10}, "states_at_the_fermi_level_per_eV_per_atom_of_its_element": {"Zr 4d": 0.58, "Rh 4d": 0.37, "Pt 5d": 0.17, "Al 3p": 0.38}}, "ground_state": {"method": "r²SCAN", "program": "our DFT code", "energy_above_hull_meV_per_atom": 7, "magnetic_order": "none"}, "notes_on_the_results": {"notes": ["Within 1.5 eV of the Fermi level the density of states, per eV and atom and averaged over about 0.1 eV, is highest (1.27) at +1.25 eV. Within 1.5 eV of the Fermi level it is lowest (0.23) at +0.50 eV."]}, "run_times": {"this_property": ["Our DFT code, r²SCAN single point with density of states (9 atoms, 360 k-points, 2,299-point k-mesh for the density of states): 22 s on 16 vCPUs (AMD EPYC)."]}}